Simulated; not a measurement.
{"formula": "Tl2Cd2(SO4)3", "space_group": "P2_13", "property": "relaxed structure and ground state", "method": {"name": "vdW-DF3-opt2", "program": "VASP 6.6.1", "in_general": "The crystal is relaxed with density functional theory in VASP, a plane-wave PAW code, using vdW-DF3-opt2, a nonlocal van der Waals functional, with spin. DFT starts from a learned potential's guess (PET-MAD or PET-OMat) where that lies near the starting structure, and from the starting structure too where the guess goes far. A few collinear magnetic orders are tried wherever a moment survives, and the relaxation keeps the starting symmetry unless such an order lowers it. All this is at 0 K, for perfectly ordered crystals, without zero-point energy, spin–orbit coupling or a Hubbard U. VASP gives the energies, forces and stresses, and our own optimiser moves the atoms and the cell, with the stress corrected for the finite cutoff.", "caveats": ["Spin–orbit coupling, which is left out, may narrow this gap. In our tests on 202 insulators with thallium, pooled over methods from PBE and r²SCAN to hybrids and G₀W₀, it took 0.15 eV off the gap in the median, and up to 1.0."]}, "structure": {"cell": {"a": 10.343}, "sites": [["Tl", "4a", 0.0587, 0.0587, 0.0587], ["Tl", "4a", 0.8195, 0.8195, 0.8195], ["Cd", "4a", 0.3371, 0.3371, 0.3371], ["Cd", "4a", 0.5829, 0.5829, 0.5829], ["S", "12b", 0.0147, 0.2289, 0.3784], ["O", "12b", 0.0239, 0.5946, 0.1615], ["O", "12b", -0.0024, 0.0524, 0.765], ["O", "12b", 0.0287, 0.8219, 0.2222], ["O", "12b", 0.0996, 0.844, 0.7332]], "relaxed_in": "vdW-DF3-opt2", "starting_structure": "a measured one from the Crystallography Open Database", "before_relaxation": {"space_group": "P2_13", "cell": {"a": 10.421}, "sites": [["Tl", "4a", 0.0518, 0.0518, 0.0518], ["Tl", "4a", 0.8175, 0.8175, 0.8175], ["Cd", "4a", 0.3322, 0.3322, 0.3322], ["Cd", "4a", 0.5896, 0.5896, 0.5896], ["S", "12b", 0.0141, 0.2222, 0.3758], ["O", "12b", 0.0001, 0.5958, 0.1732], ["O", "12b", 0.0121, 0.061, 0.741], ["O", "12b", 0.038, 0.8161, 0.218], ["O", "12b", 0.0981, 0.8553, 0.747]]}}, "values": {"volume_Å3_per_atom": 14.56, "density_g_per_cm3": 5.53, "formation_energy_eV_per_atom": -1.422, "band_gap_eV": 4.34, "least_direct_gap_eV": 4.39, "magnetic_order": "none"}, "measured": ["Measured at 295 K: a = 10.421 Å (Guelylah et al., Acta Crystallographica C, 1996; COD 2005699). The relaxed volume is 2.2% smaller. In the measured cell, the relaxed fractional coordinates put every atom within 0.31 Å of its measured place."], "notes_on_the_results": {"notes": ["Relaxed Tl₂Cd₂(SO₄)₃: space group P2_13, 76 atoms in the primitive cell, 14.56 Å³ per atom, 5.53 g/cm³", "Neighbours: Tl1 has 9 O (3 at 2.99, 3 at 3.04 and 3 at 3.10 Å) [3 more O at 3.66 Å]. Tl2 has 15 O at 3.04 to 3.46 Å. Cd1 has 6 O (3 at 2.26 and 3 at 2.28 Å) [CdO₆ octahedron, angles 79 to 102°]. Cd2 has 6 O (3 at 2.29 and 3 at 2.31 Å) [CdO₆ octahedron, angles 85 to 94°]. S has 4 O at 1.48 to 1.51 Å. O1 has 1 S at 1.50 Å, 1 Cd at 2.29 Å (S–O–Cd 121°) and 2 Tl at 3.04 and 3.19 Å. O2 has 1 S at 1.51 Å, 1 Cd at 2.28 Å (S–O–Cd 138°) and 3 Tl (1 at 3.08, 1 at 3.10 and 1 at 3.46 Å). O3 has 1 S at 1.49 Å, 1 Cd at 2.31 Å (S–O–Cd 164°) and 2 Tl at 2.99 and 3.37 Å. O4 has 1 S at 1.48 Å, 1 Cd at 2.26 Å (S–O–Cd 142°) and 1 Tl at 3.04 Å. The shortest Tl–S distance is 3.55 Å and Tl–Cd 3.91 Å.", "Formation energy: −1.422 eV per atom, from hcp Tl (space group P6_3/mmc), hcp Cd (space group P6_3/mmc), orthorhombic S₈ (space group Fddd) and O₂ molecules.", "Magnetism: no moments survive from a start with parallel spins.", "Band gap (vdW-DF3-opt2): 4.34 eV, indirect, from X to a point near k = (0.44, 0.44, 0.44). The least direct gap is 4.39 eV, at a point near k = (0.22, 0.22, 0.22). Spin–orbit coupling, which is left out, may narrow this gap. In our tests on 202 insulators with thallium, pooled over methods from PBE and r²SCAN to hybrids and G₀W₀, it took 0.15 eV off the gap in the median, and up to 1.0. Here k is in the reciprocal axes of the conventional cell."]}, "run_times": {"this_calculation": ["The learned potential PET-MAD, first guess at the structure, which DFT may not use (76 atoms): 19 s on 4 vCPUs (AMD EPYC).", "VASP, vdW-DF3-opt2 single point (76 atoms, 4 k-points, spin-polarised, light settings): 6.4 min on 32 vCPUs (Intel Xeon).", "The learned potential PET-OMat, finite-difference Hessian to precondition DFT's relaxation, 2 runs (76 atoms): 16 to 19 s each on 4 vCPUs (AMD EPYC).", "VASP, vdW-DF3-opt2 relaxation, 2 runs (76 atoms): 25 min (3×3×3 k-mesh, 3 steps) and 54 min (4 k-points, 13 steps) on 32 vCPUs (AMD EPYC).", "VASP, vdW-DF3-opt2 single point with band energies (76 atoms, 3×3×3 k-mesh, bands at 55 k-points): 68 min on 32 vCPUs (AMD EPYC).", "Together these used 82 vCPU-hours."]}}